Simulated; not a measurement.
{"formula": "La7Pd2Ag2", "space_group": "Imm2", "property": "a calculation that gave no result", "of": {"calculation": "the analysis of the shells"}, "method": {"name": "the analysis of the shells, for the crystal as relaxed in r²SCAN", "program": "dft"}, "notes": ["The remaining notes are on the crystal's structure and ground state.", "r²SCAN can give a metal moments that are too large, or that the real one lacks, and can choose the wrong order."], "caution": "The crystal's structure or ground state is in some doubt; see the notes after the results.", "structure": {"cell": {"a": 4.032, "b": 16.458, "c": 10.257}, "sites": [["La", "2a", 0, 0, 0], ["La", "4d", 0, 0.1214, 0.3928], ["La", "4d", 0, 0.3087, 0.6009], ["La", "4d", 0, 0.3671, 0.2454], ["Pd", "4d", 0, 0.2382, 0.904], ["Ag", "2a", 0, 0, 0.6455], ["Ag", "2b", 0, 0.5, 0.7415]], "relaxed_in": "r²SCAN", "starting_structure": "a calculated one from the Alexandria database"}, "ground_state": {"method": "r²SCAN", "program": "dft", "energy_above_hull_meV_per_atom": 41, "magnetic_order": "antiferromagnetic"}, "notes_on_the_results": {"notes": ["The DFT code has no result, since this run didn't finish.", "The remaining notes are on the crystal's structure and ground state.", "In its magnetic order, a distortion strains the crystal by up to 1.0% and shifts atoms by up to 0.06 Å, which is averaged out in the structure that is given."]}, "run_times": {"this_calculation": ["r²SCAN single point with density of states, 2 runs (22 atoms, 9×9×9 k-mesh, 17×17×17 k-mesh for the density of states, spin-polarised): 3.8 to 4.1 h each on 32 vCPUs (AMD EPYC).", "r²SCAN single point with density of states, out of memory (22 atoms, 14×14×14 k-mesh, 17×17×17 k-mesh for the density of states, spin-polarised): 46 s on 16 vCPUs (AMD EPYC).", "Together these used 252 vCPU-hours."]}}